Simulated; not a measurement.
{"formula": "Y2FeCuC", "space_group": "P4/mmm", "property": "magnetic ordering temperature, exchange couplings and magnons", "method": {"name": "r²SCAN linear response, with a classical Monte Carlo", "program": "The DFT code and UppASD 6.0.2"}, "notes": ["The spins are turned slightly, with all the electrons free to relax, and the energy is mapped on E = −Σ J e·e over pairs of unit vectors, so a positive J favours parallel spins.", "The Curie–Weiss temperature is much rougher than an ordering temperature, and can have the wrong sign where couplings compete.", "A coupling's neighbours are the number of such pairs that an atom of its first site has, on average.", "The remaining notes are on the crystal's structure and ground state.", "r²SCAN puts the magnetic metals Cr, Fe and Co too low in energy beside many of their compounds, so one that has been made can seem unstable, most of all where that element is among its competing phases.", "r²SCAN can give a metal moments that are too large, or that the real one lacks, and can choose the wrong order."], "caution": "Some of these results are doubtful; see the notes after them.", "values": {"neel_temperature_K": 552, "mean_field_temperature_K": 887, "curie_weiss_temperature_K": 163, "model_keeps_the_order": true, "magnon_bandwidth_meV": 346, "fastest_magnon_speed_km_per_s": 74, "slowest_magnon_speed_km_per_s": 50, "mean_spins_by_hirshfeld_partitioning_μB": {"Fe": 2.04}, "chief_couplings": [{"pair": "Fe–Fe", "distance_Å": 3.69, "neighbours": 2, "spins": "opposed", "J_meV": -73.7}, {"pair": "Fe–Fe", "distance_Å": 4.94, "neighbours": 4, "spins": "parallel", "J_meV": 2.0}, {"pair": "Fe–Fe", "distance_Å": 6.17, "neighbours": 8, "spins": "opposed", "J_meV": -3.1}, {"pair": "Fe–Fe", "distance_Å": 6.99, "neighbours": 4, "spins": "parallel", "J_meV": 25.4}, {"pair": "Fe–Fe", "distance_Å": 7.39, "neighbours": 2, "spins": "parallel", "J_meV": 14.4}, {"pair": "Fe–Fe", "distance_Å": 7.9, "neighbours": 8, "spins": "opposed", "J_meV": 9.6}]}, "structure": {"cell": {"a": 4.939, "c": 3.695}, "sites": [["Y", "2e", 0, 0.5, 0.5], ["Fe", "1a", 0, 0, 0], ["Cu", "1c", 0.5, 0.5, 0], ["C", "1b", 0, 0, 0.5]], "relaxed_in": "r²SCAN", "starting_structure": "a calculated one from the Alexandria database"}, "ground_state": {"method": "r²SCAN", "program": "dft", "energy_above_hull_meV_per_atom": 26, "magnetic_order": "antiferromagnetic"}, "notes_on_the_results": {"notes": ["In this calculation it is a metal. The spins of Fe are given the atoms' own moments, by Hirshfeld's partitioning, since the DFT code's figure for the moment that turns with each is much smaller, or of the other sign. The magnons depend on that choice, and are rough.", "All of one atom's couplings add up to: Fe +229 meV. In such a sum each counts as positive where it favours this order. The model fades them out between 12 and 24 Å, and each sum is of the faded ones, though the chief couplings are given whole. In the model, parallel spins lie 94 meV per spin above this order, with the structure held.", "In the model this order is stable against every small turn, so no spiral, canting or other order lies lower.", "Couplings that oppose this order cancel 32% of those that favour it. The Monte Carlo's figure is sensitive to errors in that share.", "The magnons are from linear spin-wave theory without anisotropy. The higher magnons would be broadened by the electrons' spin flips.", "The response is on a k-mesh of 500 points, with a smearing of 0.1 eV.", "A metal's distant couplings converge slowly. In our test on 142 metals of up to 16 atoms, by the force theorem, a k-mesh 1.5 times as fine, with the couplings faded out by 36 Å, changed the mean-field temperature by a median 1%. It changed those stiffnesses and magnon speeds that we would give as values by a median 3%, and one in ten by over 14%, and it reversed the order's stability against small turns in 9 of the metals."]}, "run_times": {"this_property": ["r²SCAN single point (10 atoms, 96 k-points, spin-polarised, light settings): 9 s on 4 vCPUs (AMD EPYC).", "r²SCAN single point with exchange couplings (10 atoms, 500 k-points, spin-polarised): 8.7 min on 8 vCPUs (Intel Xeon).", "UppASD, classical Heisenberg Monte Carlo temperature scan with the model's ground state and spin waves (2 spins and 632 couplings per cell, supercells of some thousands of spins): 6.4 min on 2 vCPUs (AMD EPYC).", "Together these used 83 vCPU-minutes."]}}